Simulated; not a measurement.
{"formula": "Pt3RhTe8", "space_group": "C2/m", "property": "optical response and colour of a metal", "method": {"name": "r²SCAN+rVV10", "program": "dft", "known_error": "In our tests on 21 metals, its reflectance near 633 nm missed the measured one by 4 percentage points in the median, but by 19 to 28 in copper, TiN and AuAl₂, and in an earlier test by 38 in VN."}, "notes": ["The spectrum is that of independent particles, without local fields or spin–orbit coupling. The free electrons' damping isn't calculated, but taken as 0.1 eV. The transitions between bands are smeared by 0.1 eV, and their lifetimes, which would smooth peaks and dips, are left out.", "A reflectance is a flat surface's at normal incidence, and the colour is that of its mirror reflection in daylight. They and ε are means over polarisations. The film is free-standing and has that mean ε, and the sunlight is AM1.5G. The sphere is far smaller than the wavelength, and a value for a range is a mean over photon energy.", "Local fields would change ε most for light polarised perpendicular to its layers.", "The lowest plasmon is taken as the first energy at which ε₁ rises through zero with an ε₂ under 2, or under 5 if that zero is sharp. The strongest peak of energy loss can lie far higher. Over 8 eV ε₁ often grazes zero, so the plasmon can be many eV wide, and another zero could have counted. Its energy hasn't been tested against measurement."], "structure": {"cell": {"a": 10.612, "b": 8.046, "c": 8.759, "beta": 127.3}, "sites": [["Pt", "2a", 0, 0, 0], ["Pt", "4f", 0.25, 0.25, 0.5], ["Rh", "2b", 0, 0.5, 0], ["Te", "4i", 0.2086, 0, 0.6715], ["Te", "4i", 0.2932, 0, 0.3334], ["Te", "8j", 0.0451, 0.2538, 0.836]], "relaxed_in": "r²SCAN+rVV10", "starting_structure": "a guess, made by putting other elements into another crystal's structure, and relaxing or resizing it with learned potentials"}, "values": {"unscreened_plasma_energy_of_free_electrons_eV": 3.63, "least_unscreened_plasma_energy_over_polarisations_eV": 2.97, "polarisation_of_plasmon_and_onset": "in the direction in which the crystal conducts best", "lowest_plasmon_eV": 19.05, "interband_onset_eV": null, "reflectance_percent": {"450 nm": 62, "550 nm": 61, "633 nm": 59, "650 nm": 59}, "permittivity_at_633_nm": {"ε1": -0.17, "ε2": 28}, "interband_ε2": {"0.5 eV": 21, "0.75 eV": 33, "1 eV": 38, "1.25 eV": 32, "1.5 eV": 32, "2 eV": 27, "3 eV": 12, "5 eV": 6.2}, "plasmonic_quality_−ε1/ε2_at_633_nm": 0.01, "colour_CIELAB": {"L*": 82, "a*": -1, "b*": -1, "C*": 2}, "sunlight_absorbed_by_an_opaque_piece_percent": 41, "daylight_through_a_10_nm_film_percent": 17, "width_of_hyperbolic_range_eV": 0.0, "absorption_of_a_small_sphere_in_water_um2_per_um3": {"400 to 700 nm": 13, "700 to 1350 nm": 3.8}, "mean_interband_ε2_from_800_to_2500_nm": 33}, "ground_state": {"method": "r²SCAN+rVV10", "program": "dft", "energy_above_hull_meV_per_atom": 0, "magnetic_order": "none"}, "notes_on_the_results": {"notes": ["The free electrons' plasma energy is 3.63 eV (3.9 along b, 3.9 perpendicular to the ab plane and 3.0 along a). The plasmon is given for light polarised in the direction in which the crystal conducts best. That polarisation's ε₁ first rises through zero at 0.54 eV, but with an ε₂ of 36 that is too damped to count as a plasmon. The lowest zero that is sharp, or has little loss, is the plasmon at 19.05 eV.", "Up to 8 eV, the mean ε₂ of the transitions between bands has local peaks of 38 at 1.0 eV and 8.4 at 4.5 eV. For light polarised in the direction in which the crystal conducts best, the ε₂ of the transitions between bands is already over 1 at 0.3 eV, the lowest energy that is looked at, so no onset is given. A clear window, in which it stays under 1 just above the plasmon, is looked for only where the plasmon lies under 5 eV.", "At 633 nm, by axis, ε is −4.2 + 29i along b, −4.0 + 29i perpendicular to the ab plane and 7.7 + 25i along a. Depending on the polarisation, the reflectance runs from 53 to 62%, a contrast of 9 points.", "The absorption of a small sphere of it in water has no strong, clear peak between 0.5 and 5 eV, but rises to 75 μm² per μm³ by 5 eV. The sphere's plasmon needs ε₁ near −3.5 and a small ε₂.", "From 1.59 eV to 2.33 eV, ε₁ is negative for one polarisation and positive for another, and that is the widest of several such stretches. But to count as hyperbolic it has to be larger in size than ε₂ in both, and no such range is 0.05 eV wide. Within that stretch it comes nearest at 2.14 eV, where ε is −6.3 + 26i along b and 6.3 + 26i along a."]}, "run_times": {"this_property": ["r²SCAN+rVV10 single point with independent-particle optics (12 atoms, 192 k-points, 48-point k-mesh for the optics, 203 bands, k·p interpolation between the k-points): 70 s on 16 vCPUs (AMD EPYC)."]}}